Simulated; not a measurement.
{"molecule": "SbMe2(SMe)", "what": "The cross section and rate for the ionisation of (methanethiolato)dimethylantimony by electrons, with its polarisability, in the gas", "formula": "C3H9SSb", "ligands": {"Me": "methyl", "SMe": "methanethiolato"}, "about": "Each species is calculated as one molecule in vacuum, in its lowest form found. Molecules are chosen to fill series, and some have never been made.", "series": ["The ions of MMe2(SMe), in the gas", "The ions of Sb(SMe)X2, in the gas", "The ions of SbMe2X, in the gas", "The ions of SbMe₃₋ₙ(SMe)ₙ, in the gas"], "method": {"structure": "The lowest form found of the neutral, a singlet, from starts that the learned potential OrbMol-v2 proposed. It was relaxed in ωB97X-D3(BJ), in PySCF.", "cross_section": "The binary-encounter-Bethe (BEB) model of Kim and Rudd (Phys. Rev. A 50, 3954), a formula with no fitted constant, on the binding and kinetic energies of Hartree–Fock orbitals from PySCF 2.15.1. Those are in def2-TZVP. The level with the largest share (51%) of the orbital that ωB97X-D3(BJ)'s ion lacks is moved to ωB97M-V's vertical ionisation energy, as is any that lies above that, and the others keep Hartree–Fock's energies, which are often too deep. The rates depend strongly on those levels, so they're rougher than the peak. It's the total over all the ions that a collision gives, but leaves out excitation followed by autoionisation. Orbitals of like energies are listed together. Atoms beyond Ne have that basis uncontracted, and SBKJC core potentials, after Huo and Kim (Chem. Phys. Lett. 319, 576). Ionisation from those cores is left out.", "on_G₀W₀'s_levels": "The same sum, on ωB97X-D3(BJ)'s orbitals in that basis, with their binding energies from PySCF's G₀W₀ (density-fitted, by analytic continuation), and with no level moved. Each estimates a band of the photoelectron spectrum, without spin–orbit coupling, though beyond about 20 eV a real band often breaks up into satellites. Levels that DFT puts deeper than 40 eV only keep DFT's energies, and are marked so. A level's make-up is Löwdin's, in the free atoms' orbitals.", "dipole_and_polarisability": "ωB97M-V without its VV10 term, in PySCF, with all electrons in x2c-TZVPPall and diffuse functions. The polarisability is the electronic part alone, from the dipole in small static fields."}, "checks_against_measurements": ["On 13 measured peak cross sections of main-group molecules (etchants, CO2 and halides of Si, Ga, Ge and Sn), BEB on Hartree–Fock's levels is off by a mean of 1.54 Å² (20.6%), and it misses the limits that were set beforehand (20% in values, 50% in their differences, and 85% of those with the right sign). Its mean signed error is -9.8%, and its largest is 3.71 Å². Its differences between related molecules are 38% off, and 10 of the 11 that are clearly not zero have the right sign. On those 13, BEB on G₀W₀'s levels is off by 22.7%, and misses the limits too. On 7 more (alcohols, oxides of nitrogen and C2H2), which are too few to judge, the two are off by 12.5% and 20.6%, or 16.1% and 19.5% with a rough value for SiMe4.", "The rates, and the cross sections away from the peak, aren't checked.", "On 240 measured photoelectron bands up to 20 eV, of 50 small closed-shell molecules with no metal (matched in order), G₀W₀ is off by a mean of 0.24 eV (1.6%) and at most 1.0 eV, which passes the limit of 3% that was set beforehand. On 58 measured first bands of closed shells, many with heavy atoms, G₀W₀ is off by a mean of 0.15 eV (1.3%) and at most 0.5 eV, which passes the limit of 3% that was set beforehand. Radicals' aren't checked.", "On 16 measured polarisabilities (of hydrides, halides, three metallocenes and OsO4), ωB97M-V is off by a mean of 0.31 Å³ (3.6%), which passes the limit of 6% that was set beforehand, as do its trends. It had no case like this one, so this counts as unchecked."], "vertical_ionisation_energy_eV": {"ωB97M-V": 8.41, "PBE0-D3(BJ)": 8.2, "r²SCAN-D4": 8.11, "B2GP-PLYP-D3(BJ)": 8.38, "CCSD(T)": 8.48}, "Hartree–Fock_orbitals_[binding_eV,kinetic_eV,electrons]": [[8.8, 16.7, 2, "moved to the ionisation energy"], [9.3, 20.6, 2], [11.0, 21.3, 2], [11.6, 23.6, 2], [13.0, 24.7, 2], [15.0, 26.0, 4], [15.5, 24.3, 4], [15.8, 24.5, 4], [18.1, 16.0, 2], [22.9, 22.8, 2], [25.1, 33.1, 2], [26.0, 29.1, 2], [27.8, 22.7, 2], [305.7, 436.0, 6]], "BEB_cross_section_Å²": {"10 eV": 0.603, "12 eV": 1.75, "15 eV": 3.8, "20 eV": 7.87, "30 eV": 13.2, "50 eV": 17.0, "70 eV": 17.4, "100 eV": 16.4, "200 eV": 12.4, "500 eV": 6.99, "1000 eV": 4.17}, "its_peak": {"eV": 64, "Å²": 17.4}, "BEB_rate_coefficient_for_Maxwellian_electrons_m³_per_s": {"kT = 2 eV": {"value": 8.7e-16, "with_the_methods'_highest_and_lowest_ionisation_energies": [8.5e-16, 9.8e-16]}, "kT = 3 eV": {"value": 5.6e-15, "with_the_methods'_highest_and_lowest_ionisation_energies": [5.5e-15, 6e-15]}, "kT = 5 eV": {"value": 3.1e-14, "with_the_methods'_highest_and_lowest_ionisation_energies": [3e-14, 3.2e-14]}, "kT = 10 eV": {"value": 1.4e-13, "with_the_methods'_highest_and_lowest_ionisation_energies": [1.4e-13, 1.4e-13]}}, "on_G₀W₀'s_levels": {"G₀W₀_levels_[binding_eV,kinetic_eV,electrons,make-up]": [[8.6, 19.6, 2, "50% S 3p, 24% Sb 5p"], [8.9, 19.3, 2, "51% S 3p, 25% Sb 5p"], [10.5, 22.0, 2, "42% S 3p, 23% C 2p"], [10.9, 24.3, 2, "58% C 2p, 24% Sb 5p"], [12.3, 25.3, 2, "43% S 3p, 33% C 2p"], [14.0, 26.4, 4, "59% C 2p, 37% H 1s"], [14.5, 24.6, 4, "58% C 2p, 35% H 1s"], [14.8, 24.5, 4, "57% C 2p, 31% H 1s"], [16.5, 16.7, 2, "39% Sb 5s, 32% C 2p"], [20.1, 24.5, 2, "33% S 3s, 21% H 1s"], [22.0, 34.0, 2, "53% C 2s, 39% H 1s"], [22.8, 28.9, 2, "48% C 2s, 33% H 1s"], [23.9, 21.9, 2, "34% S 3s, 32% C 2s"], [279.7, 435.5, 6, "99% C 1s", "DFT's"]], "BEB_cross_section_Å²": {"10 eV": 0.626, "12 eV": 1.94, "15 eV": 4.37, "20 eV": 8.99, "30 eV": 14.9, "50 eV": 18.9, "70 eV": 19.1, "100 eV": 17.9, "200 eV": 13.4, "500 eV": 7.55, "1000 eV": 4.5}, "its_peak": {"eV": 62, "Å²": 19.2}, "BEB_rate_coefficient_for_Maxwellian_electrons_m³_per_s": {"kT = 2 eV": 9.6e-16, "kT = 3 eV": 6.3e-15, "kT = 5 eV": 3.5e-14, "kT = 10 eV": 1.6e-13}, "agreement": "Its first level, at 8.58 eV, is 2% above ωB97M-V's vertical ionisation energy without its spin–orbit shift. Its peak is 10% above that on Hartree–Fock's levels, and its rate at kT = 3 eV is 12% above theirs."}, "in_ωB97M-V": {"dipole_moment_D": 1.29, "mean_polarisability_Å³": 16.0}, "atoms_in_ωB97X-D3(BJ)_Å": "Sb 0.000 0.000 0.000; C -0.676 0.438 1.978; H 0.136 0.894 2.562; H -1.522 1.140 1.928; H -1.004 -0.485 2.474; C 0.766 1.967 -0.342; H -0.067 2.676 -0.465; H 1.389 2.278 0.509; H 1.377 1.974 -1.255; C 2.283 -2.245 -0.557; S 2.058 -0.989 0.731; H 3.178 -2.826 -0.291; H 2.445 -1.789 -1.544; H 1.424 -2.928 -0.606", "run_times": ["ωB97X-D3(BJ) relaxations of a neutral species, with its vibrations, and its single points in four functionals and with spin–orbit coupling, and its ions at that structure, its Hartree–Fock orbitals and its dipole in small fields, in PySCF (14 atoms): 395 s on 8 vCPUs (Intel Xeon).", "ωB97X-D3(BJ) single points of a neutral and its cation, with the neutral's Hartree–Fock orbitals and G0W0 levels, in PySCF (14 atoms): 80 s on 4 vCPUs (Intel Xeon)."]}